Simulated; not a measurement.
{"formula": "RhPd2Cu", "space_group": "P4/mmm", "property": "magnetic ground state among collinear orders", "method": {"name": "r²SCAN", "program": "dft", "known_error": "On metals with no moment on V to Ni or in an f shell in our tests, it told rightly whether a magnet has a net moment or is an antiferromagnet in 4 of 7, gave moments to 7 of 18 that have no magnetic order, and made weak magnets' moments several times too large. Its competing phases and elements may have used any of our builds. Put on one zero, their energies agreed within 0.13 meV per atom in nine of ten, but about one magnetic run in fifty ended in another state."}, "notes": ["The moments are spins alone, and a site's is that within a sphere whose radius is about 0.4 of its atom's shortest bond.", "r²SCAN can give a metal moments that are too large, or that the real one lacks, and can choose the wrong order."], "caution": "Some of these results are doubtful; see the notes after them.", "values": {"magnetic_order": "ferromagnetic", "kind_of_order_is_decided_in_this_method": true, "net_moment_μB_per_formula_unit": 1.84, "magnetisation_T": 0.39, "site_moments_μB": {"Rh": 1.18, "Pd": 0.34, "Cu": 0.05}, "spin_polarisation_at_fermi_level_percent": -43, "list_of_orders": [{"order": "parallel spins", "energy_meV_per_magnetic_atom": 0}, {"order": "spins opposed in none of the Rh–Rh pairs at 2.74 Å and all at 7.41 Å", "energy_meV_per_magnetic_atom": 5.8}, {"order": "spins opposed in 1/4 of the Rh–Rh pairs at 2.74 Å and none at 7.41 Å (0.9 μB on Rh)", "energy_meV_per_magnetic_atom": 89}, {"order": "spins opposed in all of the Rh–Rh pairs at 2.74 Å and none at 7.41 Å (0.6 μB on Rh)", "energy_meV_per_magnetic_atom": 103}]}, "structure": {"cell": {"a": 2.738, "c": 7.413}, "sites": [["Rh", "1a", 0, 0, 0], ["Pd", "2h", 0.5, 0.5, 0.2611], ["Cu", "1b", 0, 0, 0.5]], "relaxed_in": "r²SCAN", "starting_structure": "a calculated one from the Alexandria database"}, "ground_state": {"method": "r²SCAN", "program": "dft", "energy_above_hull_meV_per_atom": 58}, "notes_on_the_results": {"notes": ["By their coarse meshes of k-points, the list's energies can be several meV off.", "The polarisation is averaged over about 0.1 eV, and is negative since it favours the minority spin.", "This is the lowest state found from 11 collinear starts. The list's distances and energies, per Rh, are from rougher runs with fewer k-points, on the structure relaxed from parallel spins. With the full k-points, and relaxed only where that promised a gain, the best other state lies 16.6 meV per Rh higher. The list leaves out further states, from +123 up.", "The ground state leaves out spin–orbit coupling, which is strong on Rh, and can change or remove the moments, and with them the order and any gap."]}}